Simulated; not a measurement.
{"formula": "TiSi2", "space_group": "Fddd", "property": "the elastic constants, and the bulk, shear and Young's moduli", "method": {"name": "small strains, starting from the crystal as relaxed in rVV10", "program": "VASP 6.6.1", "run_in": "rVV10", "as_run": ["VASP strained the relaxed crystal, in rVV10."], "in_general": "The cell is strained slightly along each independent direction, its atoms are relaxed, and the elastic constants are read from the stresses, in the ground state's own method and magnetic order. The moduli are Hill's means for a dense polycrystal at 0 K. They say how a perfect crystal gives at first, and nothing of when it yields or breaks. Our DFT code, VASP or ABINIT gives the forces and stresses, and our own scripts fit the constants to them. Outside our DFT code they also relax the atoms, and they correct VASP's stress for its cutoff."}, "notes": ["VASP strained the relaxed crystal, in rVV10."], "values": {"bulk_modulus_in_GPa": 136, "shear_modulus_in_GPa": 111, "Young's_modulus_in_GPa": 262}, "structure": {"origin_choice": 2, "cell": {"a": 4.818, "b": 8.296, "c": 8.578}, "sites": [["Ti", "8a", 0.125, 0.125, 0.125], ["Si", "16f", 0.125, 0.462, 0.125]], "relaxed_in": "rVV10", "starting_structure": "a measured one from the Crystallography Open Database"}, "notes_on_the_results": {"notes": ["Elastic constants in GPa (atoms relaxed under strains of about 2%, x along a and y in the plane of a and b): C₁₁ = 305, C₁₂ = 21.8, C₁₃ = 79.1, C₂₂ = 297, C₂₃ = 23.6, C₃₃ = 393, C₄₄ = 70.2, C₅₅ = 104, C₆₆ = 112.", "A polycrystal, by Hill's mean: bulk modulus 136 GPa, shear modulus 111 GPa, Young's modulus 262 GPa, Poisson's ratio 0.18."]}, "run_times": {"this_calculation": ["The learned potential PET-OMat, finite-difference Hessian to precondition DFT's relaxation, 6 runs (6 atoms): 9 to 11 s each on 4 vCPUs (AMD EPYC), summing to 60 s.", "VASP, rVV10 relaxation in a fixed cell for the elastic constants, 6 runs (6 atoms, 14×14×14 k-mesh, 3 steps): 7.4 to 50 min each on 16 vCPUs, summing to 99 min.", "Together these used 27 vCPU-hours."]}}